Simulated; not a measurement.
{"formula": "C16H11NOS", "space_group": "Cc", "property": "orbital make-up of the electronic states", "method": {"name": "r²SCAN+rVV10, with Löwdin's projections of the states", "program": "our DFT code", "known_error": "In our tests on 61 crystals, our DFT code and VASP agreed within 0.05 eV on a centre and 1 point on a share nine times in ten, but another choice of orbitals often changes a share by 10 to 60% of itself, and typically moves a centre by 0.1 eV, or by 0.3 for an early metal's d and 0.7 for a metal's p."}, "notes": ["Our DFT code projects the states on free atoms' orbitals, made orthogonal by Löwdin's method, and our own script averages over energy, so counts and shares are approximate.", "A shell's centre is the mean energy of the middle 80% of its filled states, over all its element's atoms, and its marks are the means around their 10% and 90% points. Its count includes its share of the bonds, so a formally empty shell has one too.", "Energies are from the valence-band top, and states are counted down to −12 eV. A shell may have gaps between its marks, so its centre is a mean and needn't be a level. Weight in a distant band can pull a mark far out, and the centre too.", "The shares of the highest filled and the lowest empty state are means over any states that are degenerate with them. Those within 0.3 eV can differ, since a flatter band nearby can outweigh that state.", "The rest of the states lies in shells that aren't named, such as most elements' outer s, or in no orbital, as between the atoms.", "The remaining notes are on the crystal's structure and ground state.", "In a crystal of molecules, the gap in r²SCAN+rVV10 was typically 35 to 45% narrower than by G₀W₀ in our tests."], "caution": "Some of these results are doubtful; see the notes after them.", "values": {"filled_shells": {"C 2p": {"electrons_per_atom": 2.8, "centre_eV": -4.93, "lower_mark_eV": -9.7, "upper_mark_eV": -1.1}, "H 1s": {"electrons_per_atom": 0.7, "centre_eV": -5.87, "lower_mark_eV": -10.0, "upper_mark_eV": -2.9}, "O 2p": {"electrons_per_atom": 4.6, "centre_eV": -3.77, "lower_mark_eV": -6.9, "upper_mark_eV": -0.6}, "N 2p": {"electrons_per_atom": 3.6, "centre_eV": -3.57, "lower_mark_eV": -9.4, "upper_mark_eV": -0.5}, "S 3p": {"electrons_per_atom": 3.9, "centre_eV": -2.69, "lower_mark_eV": -6.9, "upper_mark_eV": -0.1}}, "shares_within_0.3_eV_of_the_valence_band_top_percent": {"C 2p": 44, "S 3p": 43, "N 2p": 10, "O 2p": 1, "the rest": 2}, "shares_within_0.3_eV_of_the_conduction_band_bottom_percent": {"C 2p": 79, "O 2p": 14, "N 2p": 4, "the rest": 3}, "shares_of_the_highest_filled_state_percent": {"C 2p": 50, "S 3p": 34, "N 2p": 12, "O 2p": 2, "the rest": 1}, "shares_of_the_lowest_empty_state_percent": {"C 2p": 78, "O 2p": 13, "N 2p": 5, "the rest": 3}}, "structure": {"cell": {"a": 12.74, "b": 11.252, "c": 9.339, "beta": 116.03}, "sites": [["C", "4a", 0, 0.0313, 0], ["C", "4a", 0.0285, 0.3543, 0.8936], ["C", "4a", 0.0591, 0.4392, 0.0137], ["C", "4a", 0.0835, 0.0365, 0.1674], ["C", "4a", 0.1146, 0.298, 0.864], ["C", "4a", 0.1237, 0.0645, 0.7714], ["C", "4a", 0.1273, 0.1467, 0.2295], ["C", "4a", 0.1762, 0.4655, 0.1071], ["C", "4a", 0.2089, 0.1591, 0.3892], ["C", "4a", 0.2322, 0.3246, 0.9575], ["C", "4a", 0.2432, 0.053, 0.4822], ["C", "4a", 0.2621, 0.4072, 0.0797], ["C", "4a", 0.2559, 0.2696, 0.46], ["C", "4a", 0.3242, 0.0617, 0.6436], ["C", "4a", 0.3353, 0.275, 0.6175], ["C", "4a", 0.37, 0.1703, 0.7092], ["H", "4a", -0.0084, 0.4831, 0.0354], ["H", "4a", 0.0979, 0.2245, 0.1532], ["H", "4a", 0.201, 0.4687, 0.7012], ["H", "4a", 0.2275, 0.3496, 0.3882], ["H", "4a", 0.2994, 0.2821, 0.9345], ["H", "4a", 0.3535, 0.4273, 0.153], ["H", "4a", 0.3485, 0.0189, 0.2135], ["H", "4a", 0.3707, 0.3591, 0.6742], ["H", "4a", 0.433, 0.1762, 0.8335], ["H", "4a", 0.4377, 0.1699, 0.3226], ["H", "4a", 0.4765, 0.3805, 0.4417], ["O", "4a", 0.4574, 0.4407, 0.9254], ["N", "4a", 0.1998, 0.0558, 0.9212], ["S", "4a", 0.0646, 0.2055, 0.6929]], "relaxed_in": "r²SCAN+rVV10", "starting_structure": "a measured one from the Crystallography Open Database"}, "ground_state": {"method": "r²SCAN+rVV10", "program": "our DFT code", "energy_above_hull_meV_per_atom": 219, "magnetic_order": "none"}, "notes_on_the_results": {"notes": ["What a shell has below the lowest energy that is counted, as in the 2s bands of N, O and F, is left out, so its count can be short. That limit may run through a band here, so the marks and centres of H 1s may depend on it.", "The remaining notes are on the crystal's structure and ground state.", "Its volume ends 7% smaller than in the measured structure from which it began. The calculation leaves out thermal and zero-point expansion."]}, "run_times": {"this_property": ["Our DFT code, r²SCAN+rVV10 single point with density of states (60 atoms, 3×3×3 k-mesh, 7×7×7 k-mesh for the density of states): 2.7 min on 16 vCPUs (AMD EPYC)."]}}